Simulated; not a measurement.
{"formula": "Mg2VRh3", "space_group": "P4/mmm", "property": "plasma frequency and Fermi velocity", "method": {"name": "r²SCAN", "program": "The DFT code and BoltzTraP2 26.3.1", "known_error": "In our tests on 28 metals, its plasma frequencies missed the measured ones by 13% in the median and were mostly too high, most of all in the magnets Fe and FeSn, at 1.7 and 2.6 times the measured."}, "notes": ["BoltzTraP2 interpolated the bands from 330 irreducible k-points. The sums over the Fermi surface are at 300 K, without spin–orbit coupling. The plasma frequency is Drude's, unscreened. All electrons are taken to have one mean free path λ, which isn't calculated. Correlations that make electrons heavier are left out.", "These are the figures of the magnetic order that is given, and can change much with that order.", "The remaining notes are on the crystal's structure and ground state.", "r²SCAN can give a metal moments that are too large, or that the real one lacks, and can choose the wrong order."], "caution": "The crystal's structure or ground state is in some doubt; see the notes after the results.", "structure": {"cell": {"a": 3.036, "c": 9.314}, "sites": [["Mg", "2g", 0, 0, 0.3364], ["V", "1a", 0, 0, 0], ["Rh", "1d", 0.5, 0.5, 0.5], ["Rh", "2h", 0.5, 0.5, 0.1543]], "relaxed_in": "r²SCAN", "starting_structure": "a calculated one from the Alexandria database"}, "values": {"plasma_frequency_eV": 3.01, "rms_fermi_velocity_1e5_m_per_s": 2.7, "resistivity_times_mean_free_path_1e-16_ohm_m2": 17.2, "lowest_plasma_frequency_eV": 2.19, "highest_plasma_frequency_eV": 3.35, "resistivity_times_mean_free_path_along_best_axis_1e-16_ohm_m2": 13.8, "resistivity_times_mean_free_path_along_worst_axis_1e-16_ohm_m2": 33.5}, "ground_state": {"method": "r²SCAN", "program": "dft", "energy_above_hull_meV_per_atom": 39, "magnetic_order": "antiferromagnetic", "kind_of_order_is_decided_in_this_method": false}, "notes_on_the_results": {"notes": ["The plasma frequency is 3.35 eV in the ab plane and 2.19 along c, with a root mean square of 3.01. On their own k-mesh, these sums have 0.68 states per eV and atom at the Fermi level.", "The resistivity times λ is 13.8 × 10⁻¹⁶ Ω m² in the ab plane and 33.5 along c, with a harmonic mean of 17.2.", "The remaining notes are on the crystal's structure and ground state.", "The crystal lies 39 meV per atom above another structure of this formula, one built by analogy with a form of Mg₂TiRh₃, in space group Cmmm.", "The magnetic order is undecided, since the lowest states are too close to rank with confidence."]}, "run_times": {"this_property": ["r²SCAN single point with band energies, 5 runs (12 atoms, 512 k-points, spin-polarised): from 20 s (bands at 63 k-points) to 42 s (bands at 330 k-points) on 16 vCPUs (AMD EPYC), summing to 2.6 min.", "BoltzTraP2, band interpolation and Boltzmann transport, 3 runs (12 atoms, 24 bands): from 9 s (144 irreducible k-points) to 10 s (63 irreducible k-points) on 4 vCPUs (AMD EPYC), summing to 28 s.", "Together these used 44 vCPU-minutes."]}}